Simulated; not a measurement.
{"material": "amorphous Hf₅₉Ta₃₁Sc₁₀ oxide", "family": "amorphous high-κ oxides", "design": {"base": "Hf", "second": "Sc", "second_percent": 10, "third": "Ta", "third_percent": 31, "fourth": null, "fourth_percent": 0, "nitrogen": 0}, "nominal_atomic_percent": {"Hf": 19.0, "O": 67.79, "Sc": 3.22, "Ta": 9.98}, "method": "One cell of this glass, which learned potentials quenched from the melt and DFT then relaxed. One cell's values scatter about the glass's. Springs kept the hot anions from pairing. So fast a quench leaves more disorder than a real glass has, and the composition may really crystallise or unmix. VASP then calculated the cells in r²SCAN+rVV10 at one k-point, without spin. A cell counts as relaxed if no force is over 0.15 eV/Å. A learned potential proposes how the ions follow a strain or a field, and directions in which it slides are pinned. That can leave one cell's modulus a fifth too high. The moduli are Voigt's averages, an upper bound. Neighbours are counted within 1.32 times the cation's usual distance to its three nearest anions, and their means are over the cations. The mean bond length averages each kind of bond's median. The formation energy is from the elements' crystals and molecules, whose runs had their own cutoff and k-meshes, with no correction. The electrons' responses are plain r²SCAN's. The spectrum is of independent electrons on a finer mesh, with the empty bands raised by HSE06's shift. Tauc's line is fitted where α is 30,000 to 200,000 per cm, and no gap is given where it ends well below the cells' lowest transitions. The index is at 633 nm, from ε∞ in a finite field, with that spectrum's dispersion.", "check_against_measurements": {"summary": "Against measurements on dense films and bulk glasses of oxides and oxynitrides, this method's mean error, and its root-mean-square error in a change, were: density 1% low and 5% (45 cases); Young's modulus 18% low and 21% (29 cases); index 1% high and 3% (34 cases); dielectric constant κ 3% low and 37% (76 cases); Tauc gap 13% low and 23% (31 cases, and 1 with no value). Over amorphous materials of all sorts, they were 1% high and 2% for 50 bond lengths, and 1% high and 13% for 53 coordination numbers. No formation energy or thermal conductivity was compared.", "properties": {"density": {"bar": "met", "least_change_taken_as_resolved": "12%"}, "Young's modulus": {"bar": "missed, with an error in a change of 21% (23% among films), against a bar of 11% and 64% for predicting no change", "least_change_taken_as_resolved": "26%"}, "refractive index": {"bar": "missed, with an error in a change of 4.1% among films, against a bar of 3.5% and 19% for predicting no change", "least_change_taken_as_resolved": "7%"}, "dielectric constant κ": {"bar": "missed, with an error in a change of 37% (45% among films), against a bar of 15% and 90% for predicting no change", "least_change_taken_as_resolved": "57%"}, "Tauc gap": {"bar": "missed, with an error in a change of 23%, against a bar of 9% and 39% for predicting no change", "least_change_taken_as_resolved": "26%"}, "mean bond length": {"bar": "missed, with an error in a change of 2.7% among films, against a bar of 2% and 22% for predicting no change", "least_change_taken_as_resolved": "4%"}, "mean coordination number": {"bar": "missed, with an error in a change of 13% (15% among films), against a bar of 10% and 69% for predicting no change", "least_change_taken_as_resolved": "17%"}}}, "atoms_in_the_cell": {"Hf": 19, "O": 70, "Sc": 3, "Ta": 11}, "density_g_per_cm3": 8.448, "youngs_modulus_gpa": 131.84, "mean_coordination": 6.212, "mean_bond_length_angstrom": 2.068, "formation_energy_ev_per_atom": -3.482, "static_dielectric_constant": 19.178, "refractive_index": 2.11, "tauc_gap_ev": 4.842, "bulk_modulus_gpa": 114.89, "shear_modulus_gpa": 50.369, "electronic_dielectric_constant": 4.303, "hse06_gap_between_levels_at_gamma_ev": 4.717, "failures": [], "structure_from_the_learned_potential": {"cubic_cell_side_angstrom": 10.953, "positions_angstrom": {"Hf": [[3.885, 9.705, 6.749], [9.307, 8.99, 9.505], [7.599, 7.743, 6.556], [5.638, 9.22, 9.227], [7.774, 6.111, 3.47], [4.953, 4.953, 2.162], [10.916, 6.053, 3.538], [6.659, 9.681, 4.143], [7.656, 0.063, 7.683], [0.397, 7.011, 7.093], [9.433, 8.934, 2.417], [3.224, 9.546, 1.473], [5.804, 0.709, 0.383], [3.723, 1.385, 3.711], [3.841, 6.388, 7.662], [3.944, 7.534, 4.081], [1.633, 1.127, 6.031], [2.904, 2.349, 0.582], [2.522, 4.692, 5.088]], "O": [[2.425, 8.115, 2.777], [3.569, 4.277, 0.784], [0.316, 9.852, 2.113], [5.557, 10.568, 7.565], [7.389, 1.867, 8.598], [7.445, 9.756, 6.003], [6.829, 4.325, 2.97], [2.562, 3.148, 9.61], [10.209, 4.362, 1.827], [6.387, 7.656, 10.385], [6.93, 1.614, 1.714], [3.529, 5.45, 3.417], [1.06, 6.272, 5.328], [0.77, 6.532, 1.471], [5.156, 7.901, 7.652], [2.532, 10.691, 3.151], [1.297, 2.504, 7.283], [7.05, 6.288, 1.309], [0.002, 5.376, 7.975], [10.574, 2.848, 8.941], [3.537, 5.839, 9.553], [4.81, 9.05, 2.714], [7.597, 8.861, 8.375], [5.715, 6.781, 3.22], [0.832, 5.075, 10.357], [7.813, 7.924, 4.401], [4.293, 6.808, 1.143], [8.743, 10.377, 3.732], [1.122, 4.432, 3.675], [10.186, 1.165, 2.39], [3.889, 0.605, 1.293], [2.902, 2.68, 5.091], [8.877, 0.985, 6.24], [6.445, 3.087, 5.439], [5.805, 0.693, 3.955], [0.976, 10.667, 10.33], [10.745, 8.147, 3.917], [9.2, 1.553, 10.757], [2.527, 8.751, 5.232], [7.002, 5.876, 5.656], [4.835, 2.945, 2.92], [8.548, 2.343, 3.918], [9.323, 6.874, 2.225], [9.51, 7.664, 6.816], [2.42, 4.816, 7.221], [9.182, 6.958, 10.463], [4.791, 2.133, 10.463], [2.367, 2.358, 2.527], [9.338, 5.369, 4.397], [3.885, 6.226, 5.656], [5.198, 4.552, 7.739], [2.314, 7.767, 7.75], [0.27, 2.047, 4.677], [0.173, 8.334, 8.891], [0.878, 2.005, 0.587], [9.431, 9.747, 0.437], [0.358, 10.606, 5.091], [6.816, 10.717, 9.923], [2.378, 8.451, 10.846], [8.383, 3.914, 7.639], [3.675, 9.692, 8.949], [6.146, 4.656, 10.498], [7.293, 9.045, 2.107], [8.781, 4.481, 10.412], [9.418, 10.677, 8.605], [5.021, 9.508, 0.329], [3.473, 0.347, 5.568], [7.32, 6.205, 8.278], [1.854, 10.508, 7.487], [5.108, 8.851, 5.215]], "Sc": [[0.432, 2.83, 2.675], [4.494, 4.014, 9.63], [2.518, 6.323, 0.264]], "Ta": [[9.641, 0.939, 4.592], [1.767, 9.443, 9.153], [8.801, 2.868, 9.333], [10.364, 5.642, 0.493], [5.916, 7.885, 1.378], [7.405, 5.976, 10.113], [6.733, 2.438, 3.447], [10.553, 0.565, 0.656], [1.274, 9.374, 3.911], [6.82, 4.354, 6.739], [1.187, 3.919, 8.503]]}}, "structure_relaxed_by_dft": {"cubic_cell_side_angstrom": 10.927, "positions_angstrom": {"Hf": [[3.883, 9.681, 6.724], [9.263, 8.962, 9.478], [7.533, 7.74, 6.527], [5.623, 9.2, 9.206], [7.761, 6.101, 3.454], [4.966, 4.939, 2.108], [10.905, 6.043, 3.535], [6.637, 9.679, 4.127], [7.625, 0.074, 7.663], [0.386, 7.034, 7.06], [9.399, 8.917, 2.426], [3.169, 9.523, 1.469], [5.789, 0.686, 0.406], [3.717, 1.378, 3.692], [3.841, 6.358, 7.641], [3.942, 7.494, 4.066], [1.64, 1.136, 6.019], [2.889, 2.333, 0.583], [2.528, 4.681, 5.06]], "O": [[2.412, 8.081, 2.776], [3.527, 4.263, 0.78], [0.333, 9.787, 2.114], [5.542, 10.555, 7.549], [7.325, 1.9, 8.559], [7.419, 9.752, 5.986], [6.826, 4.322, 2.94], [2.553, 3.116, 9.575], [10.148, 4.335, 1.808], [6.404, 7.662, 10.37], [6.931, 1.597, 1.716], [3.538, 5.435, 3.393], [1.086, 6.274, 5.304], [0.785, 6.485, 1.487], [5.166, 7.874, 7.631], [2.511, 10.665, 3.155], [1.251, 2.537, 7.226], [7.051, 6.286, 1.314], [0.014, 5.399, 7.943], [10.578, 2.851, 8.976], [3.503, 5.788, 9.521], [4.777, 9.034, 2.709], [7.569, 8.849, 8.346], [5.711, 6.773, 3.201], [0.826, 5.074, 10.328], [7.802, 7.921, 4.37], [4.29, 6.787, 1.13], [8.713, 10.358, 3.744], [1.119, 4.412, 3.658], [10.172, 1.116, 2.388], [3.882, 0.596, 1.316], [2.906, 2.672, 5.073], [8.866, 0.999, 6.248], [6.449, 3.094, 5.414], [5.802, 0.7, 3.955], [1.03, 10.641, 10.347], [10.691, 8.128, 3.936], [9.149, 1.559, 10.74], [2.536, 8.719, 5.229], [6.993, 5.867, 5.627], [4.831, 2.94, 2.888], [8.554, 2.353, 3.902], [9.32, 6.865, 2.202], [9.455, 7.643, 6.8], [2.436, 4.796, 7.185], [9.14, 6.941, 10.42], [4.792, 2.12, 10.46], [2.359, 2.352, 2.519], [9.321, 5.338, 4.374], [3.898, 6.206, 5.644], [5.202, 4.531, 7.725], [2.317, 7.749, 7.736], [0.293, 2.028, 4.648], [0.156, 8.339, 8.845], [0.857, 2.016, 0.586], [9.414, 9.71, 0.439], [0.349, 10.569, 5.1], [6.802, 10.694, 9.897], [2.369, 8.396, 10.813], [8.424, 3.909, 7.605], [3.673, 9.653, 8.917], [6.056, 4.68, 10.569], [7.271, 9.06, 2.092], [8.728, 4.467, 10.376], [9.382, 10.682, 8.627], [4.983, 9.479, 0.325], [3.483, 0.344, 5.546], [7.274, 6.158, 8.262], [1.855, 10.496, 7.472], [5.121, 8.803, 5.211]], "Sc": [[0.419, 2.82, 2.668], [4.48, 3.96, 9.588], [2.517, 6.262, 0.277]], "Ta": [[9.623, 0.935, 4.589], [1.776, 9.404, 9.13], [8.781, 2.852, 9.301], [10.325, 5.638, 0.504], [5.894, 7.886, 1.376], [7.364, 5.948, 10.11], [6.729, 2.445, 3.438], [10.52, 0.561, 0.638], [1.264, 9.34, 3.92], [6.838, 4.351, 6.735], [1.184, 3.931, 8.483]]}}, "run_times": ["melt and quench on the learned potential PET-MAD-S 1.6 (with VASP's single points, to correct its pressure), 6 runs (96 to 103 atoms): 5,163 to 9,112 s each on 4 vCPUs (AMD EPYC, Intel Xeon).", "r²SCAN+rVV10 relaxation in VASP, 6 runs (96 to 103 atoms): 646 to 1,947 s each on 16 vCPUs (AMD EPYC, Intel Xeon).", "r²SCAN response to a field in VASP, 4 runs (97 to 103 atoms): 1,256 to 3,378 s each on 16 vCPUs (AMD EPYC, Intel Xeon).", "r²SCAN+rVV10 force constants in VASP, 4 runs (97 to 103 atoms): 620 to 742 s each on 16 vCPUs (AMD EPYC, Intel Xeon).", "r²SCAN+rVV10 elastic constants in VASP, 6 runs (96 to 103 atoms): 1,022 to 1,781 s each on 16 vCPUs (AMD EPYC, Intel Xeon).", "HSE06 levels in VASP, 4 runs (97 to 103 atoms): 222 to 370 s each on 16 vCPUs (AMD EPYC, Intel Xeon).", "r²SCAN optical spectrum in VASP, 4 runs (97 to 103 atoms): 426 to 1,022 s each on 16 vCPUs (AMD EPYC, Intel Xeon)."]}